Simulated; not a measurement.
{"formula": "CaBi2PtO6", "space_group": "R3", "property": "refractive index and optical absorption", "method": {"name": "r²SCAN by independent particles, moved to HSE06's gap, without excitons, local fields, phonons or spin–orbit coupling", "program": "dft", "known_error": "In our tests on 54 crystals with direct gaps over 1.2 eV, it missed the refractive index measured below the gap by 3% on average, while Abbe numbers were about a quarter too high, and absorption near the edge was often only half the measured."}, "notes": ["If p, d or f levels of Bi and Pt form a band edge, spin–orbit coupling mixes them, which can brighten a weak or forbidden transition, though not one that parity forbids.", "If this gap lies between the filled and the empty d levels of Pt, excitations within that shell can absorb light far below it.", "The onsets share the error of HSE06's gap. We have no test on such crystals, and in our tests on nine compounds of Pd, Pt or Ir without moments, none an oxide, fluoride or chloride, HSE06 missed the measured gap by 0.3 eV on average, either way.", "Coordinates of k are in the reciprocal axes of the conventional cell.", "The remaining notes are on the crystal's structure and ground state.", "In our tests on compounds of Rh, Ir, Pd, Pt or Au with oxygen or a halogen, the gap in r²SCAN was typically 30 to 50% narrower than HSE06's, which may itself be too wide.", "With spin–orbit coupling a gap in r²SCAN is usually too narrow, so it needn't be nearer the real one than the gap without."], "caution": "Some of these results are doubtful; see the notes after them.", "structure": {"cell": {"a": 5.812, "c": 14.551}, "sites": [["Ca", "3a", 0, 0, 0], ["Bi", "3a", 0, 0, 0.2181], ["Bi", "3a", 0, 0, 0.7251], ["Pt", "3a", 0, 0, 0.5145], ["O", "9b", 0.0073, 0.412, 0.7774], ["O", "9b", 0.0473, 0.7636, 0.6014]], "relaxed_in": "r²SCAN", "starting_structure": "a calculated one from the Alexandria database"}, "values": {"refractive_index_at_long_wavelengths": 2.42, "electronic_permittivity": 5.86, "refractive_index_at_589_nm": 2.55, "refractive_index_at_589_nm_by_polarisation": {"across c": 2.56, "along c": 2.51}, "birefringence_at_long_wavelengths": 0.041, "birefringence_at_589_nm": 0.052, "abbe_number": 13, "onset_of_direct_absorption_at_1_per_μm_eV": 2.93, "onset_above_band_gap_eV": 0.21, "onset_of_direct_absorption_at_10_per_μm_eV": 3.37, "direct_absorption_at_589_nm_per_μm": 0, "efficiency_of_an_ideal_solar_cell_0.5_μm_thick_by_direct_absorption_percent": 5.1}, "ground_state": {"method": "r²SCAN", "program": "dft", "energy_above_hull_meV_per_atom": 60, "magnetic_order": "none"}, "notes_on_the_results": {"notes": ["Every transition is moved up by 0.93 eV, which makes the least direct gap 2.82 eV, as in HSE06. The band gap in HSE06 is 2.72 eV, and without phonons nothing is absorbed between the two.", "The transition across r²SCAN's least direct gap, at the zone-boundary point k = (0, 0.5, 1), is weak: its Kane energy 2|p|²/m is 0.07 eV, as a mean over polarisations (0.07 across c and 0.09 along c). The first transition at that point whose mean Kane energy is 1 eV or more lies 2.26 eV higher.", "The polarisations' onsets lie close together: their spread, from where one reaches 1 per μm to where all do, is 0.04 eV.", "Up to 10 eV, the mean ε₂, smoothed by 0.1 eV, has peaks of 2.3 at 3.9 eV and 11 at 6.4 eV.", "Sunlight (AM1.5G) offers 3.8 mA/cm² above the band gap of 2.72 eV, of which a film 500 nm thick on a mirror, with no reflection at its front, absorbs 2.3 by direct transitions. With only the radiative loss of a perfect absorber with that gap, a film's efficiency would be 5.1%.", "Spin–orbit coupling, which is left out, narrows the least direct gap by 0.27 eV, and may move the onsets by as much. The Abbe number would be lower, with the edge so near to blue light."]}, "run_times": {"this_property": ["HSE06 single point with band energies (10 atoms, 4×4×4 k-mesh, bands at 1 k-point): 23 s on 16 vCPUs (AMD EPYC).", "r²SCAN single point with independent-particle optics, 2 runs (10 atoms, 5×5×5 k-mesh): 18 s (1 k-point for the optics, 25 empty bands) and 4.8 min (41 empty bands, k·p interpolation between the k-points) on 4 vCPUs (AMD EPYC).", "Together these used 27 vCPU-minutes."]}}